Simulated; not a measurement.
{"material": "amorphous As₃₁Ge₃₁S₃₈", "nominal_atomic_percent": {"As": 31.0, "Ge": 31.0, "S": 38.0}, "how_its_cells_were_made": "A learned potential (a NEP) cooled 6 melts of about 100 atoms (starting temperature 1200 K) at 0.7 K/ps, under 0.3 GPa, and another, PET-MAD, annealed them. VASP, in r²SCAN+rVV10 without spin, then relaxed each glass's atoms and volume at 0 K. The melts were cooled under a load, which was chosen to bring six trial glasses near their measured densities. So fast a quench leaves more disorder than a real glass has, and the composition may really crystallise or unmix.", "cell": "Number 3 of 6. One cell's values scatter about the glass's.", "atoms_in_the_cell": {"As": 30, "Ge": 30, "S": 37}, "structure": {"method": "A learned potential's quench, last relaxed in r²SCAN+rVV10 by our DFT code.", "cubic_cell_side_angstrom": 13.461, "positions_angstrom": {"As": [[5.14, 6.01, 0.77], [9.56, 10.41, 8.79], [12.01, 8.37, 2.41], [13.4, 12.0, 3.53], [12.2, 8.28, 4.85], [8.04, 7.46, 12.79], [0.9, 8.41, 1.23], [6.93, 7.58, 1.58], [1.33, 11.15, 7.02], [11.75, 1.31, 3.85], [11.88, 9.59, 9.03], [1.89, 4.75, 9.11], [6.7, 9.39, 11.93], [3.17, 9.58, 7.47], [8.65, 8.11, 8.95], [2.68, 0.86, 10.2], [10.62, 0.54, 5.98], [8.18, 8.27, 6.5], [4.1, 0.14, 8.24], [3.84, 8.02, 0.06], [0.49, 10.07, 4.89], [4.84, 7.88, 11.23], [6.24, 5.93, 11.97], [2.16, 12.04, 2.18], [0.97, 10.77, 0.47], [13.13, 4.32, 13.08], [9.91, 11.54, 5.78], [10.96, 7.37, 8.39], [2.65, 13.14, 6.24], [5.67, 9.57, 0.71]], "Ge": [[2.0, 8.9, 3.35], [3.16, 5.42, 6.61], [12.75, 1.85, 13.0], [9.95, 4.09, 5.41], [4.21, 11.22, 9.0], [12.4, 9.27, 11.43], [9.19, 11.75, 10.78], [6.69, 10.19, 6.8], [8.0, 3.28, 6.76], [5.32, 2.03, 3.31], [11.68, 10.78, 2.14], [5.95, 3.34, 5.36], [11.71, 11.08, 13.14], [8.69, 1.6, 10.26], [7.1, 12.63, 2.28], [12.45, 13.08, 11.82], [6.61, 6.39, 6.61], [0.63, 6.35, 5.54], [1.83, 10.7, 11.66], [0.8, 1.26, 6.72], [11.38, 6.15, 10.46], [13.3, 4.61, 10.64], [9.66, 11.57, 3.33], [13.1, 2.85, 5.24], [2.59, 2.01, 1.03], [3.88, 2.79, 11.17], [10.63, 4.16, 12.99], [11.18, 5.33, 2.57], [5.83, 1.23, 13.46], [1.26, 2.34, 8.88]], "S": [[11.57, 7.41, 12.33], [2.8, 3.64, 13.0], [12.49, 13.34, 7.12], [4.7, 6.85, 7.61], [7.46, 13.07, 10.46], [6.97, 12.82, 0.05], [9.77, 4.66, 10.94], [9.39, 5.22, 1.02], [3.88, 4.75, 10.11], [1.13, 8.71, 10.98], [3.15, 2.6, 3.1], [12.67, 2.61, 9.78], [9.45, 10.89, 12.81], [11.69, 3.73, 6.77], [0.5, 12.1, 10.44], [10.81, 13.3, 10.27], [6.51, 2.69, 1.55], [10.26, 3.0, 3.45], [3.52, 10.48, 3.0], [3.78, 0.35, 0.16], [4.06, 3.23, 6.55], [8.99, 0.19, 2.82], [3.97, 11.09, 11.26], [6.24, 5.45, 4.61], [10.55, 1.96, 0.05], [9.97, 6.12, 4.47], [6.07, 2.42, 11.59], [0.5, 4.49, 4.06], [2.59, 6.98, 4.24], [4.65, 10.24, 5.86], [7.7, 12.05, 6.0], [7.73, 10.54, 2.71], [6.29, 10.39, 8.98], [5.35, 13.25, 3.53], [0.52, 1.23, 1.38], [8.05, 1.46, 7.99], [7.64, 5.03, 8.1]]}}, "density": {"method": "The volume that VASP's r²SCAN+rVV10 gave after the learned potential's quench.", "known_error": "It was about 4% under the measured density in 32 chalcogenide glasses and films.", "g_per_cm3": 3.82}, "thermal_conductivity": {"method": "Calculated by the harmonic theory of Allen and Feldman, in r²SCAN+rVV10 without spin, by our plane-wave PAW DFT code. That relaxed the cell's atoms again at its volume, to 0.003 eV/Å, and found its force constants by perturbation theory, at 300 eV and Γ. They were interpolated to 4×4×4 wavevectors, with the long-ranged forces of the Born charges. A mode's diffusivity sums its couplings to the others by the heat flux, and we gave that sum's delta function a Gaussian's standard deviation of 0.57 meV, which is four spacings of the lower half of the modes. The modes have Bose–Einstein statistics, and the structure is frozen at every temperature. Anharmonicity, the long free paths of sound waves, any electrons' heat and a film's interfaces are left out.", "known_error": "It usually reads low, and it failed its check on changes. For about 35 chalcogenide glasses and films at room temperature, it gave a median of about 0.75 of the measured value, and 0.6 to 1.15 for eight in ten. Most bulk selenides read about 0.7, as did Ge₂Sb₂Te₅, the best-measured film, while one laboratory's films and two Te-rich glasses mostly read high. It followed the changes among bulk Ge–Ga–Se glasses, but among like tellurides it did worse than assuming none. Other temperatures are unchecked, and many such glasses soften or crystallise below 600 K.", "at_300_k_w_per_m_k": 0.215, "along_x_y_and_z_at_300_k_w_per_m_k": [0.219, 0.214, 0.211], "by_temperature_w_per_m_k": {"100 K": 0.18, "150 K": 0.198, "200 K": 0.207, "250 K": 0.212, "300 K": 0.215, "400 K": 0.218, "500 K": 0.219, "600 K": 0.22}}, "dielectric_response": {"method": "Perturbation theory in r²SCAN+rVV10 by our DFT code, on one shifted k-point, with the ions' part from the harmonic modes at Γ. One soft mode can dominate that part in a cell.", "known_error": "These weren't checked against measurements, and defect levels in a quenched cell's gap can inflate them. In 99 chalcogenide cells the electronic constant was a median 6% above that of a method in VASP, and the static one 9%. In this cell, the program warned that the k-points may be too few for this response.", "electronic_dielectric_constant": 9.13, "static_dielectric_constant": 13.2, "mean_born_charges_e": {"As": 0.04, "Ge": 2.2, "S": -1.82}}, "run_times": ["r²SCAN+rVV10 relaxation, perturbation theory with a field and Allen–Feldman sums in our DFT code (97 atoms): 499 s on 16 vCPUs (AMD EPYC)."]}